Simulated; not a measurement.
{"formula": "ScTe", "space_group": "Fm-3m", "property": "Bader charges", "method": {"name": "r²SCAN+rVV10, with Bader's analysis of the density", "program": "our DFT code", "known_error": "In our tests on over 100 crystals, our DFT code's and VASP's mean charges of an element differed by 0.01 e in the median, and by about 0.3 e at most, in perchlorates, where our DFT code's match a calculation with all the electrons."}, "notes": ["A Bader charge is not an oxidation state: in a salt it's usually smaller, and in an alloy it also counts how the atoms share the space.", "Our own script averages the atoms' charges, and gives any maximum of the density on a bond between two like atoms of a non-metal or metalloid to those atoms.", "Electrons between the atoms, as in an electride, count as an atom's unless the density has a maximum there.", "The values leave out spin–orbit coupling."], "caution": "The crystal's structure or ground state is in some doubt; see the notes after the results.", "structure": {"cell": {"a": 5.86}, "sites": [["Sc", "4a", 0, 0, 0], ["Te", "4b", 0.5, 0.5, 0.5]], "relaxed_in": "r²SCAN+rVV10", "starting_structure": "a calculated one from the Alexandria database"}, "values": {"mean_charges_e": {"Sc": 1.51, "Te": -1.51}, "mean_basin_volumes_Å3": {"Sc": 12.6, "Te": 37.7}}, "ground_state": {"method": "r²SCAN+rVV10", "program": "our DFT code", "energy_above_hull_meV_per_atom": 76, "magnetic_order": "none"}, "notes_on_the_results": {"notes": ["The remaining notes are on the crystal's structure and ground state.", "The crystal lies 76 meV per atom above another structure of this formula, one from the Materials Project in space group P6_3/mmc."]}, "run_times": {"this_property": ["Our DFT code, r²SCAN+rVV10 single point with Bader charges (2 atoms, 16×16×16 k-mesh): 11 s on 4 vCPUs (Intel Xeon)."]}}